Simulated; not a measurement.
{"step": "CFCO* → CF* + CO*", "face": "Rh(211)", "about": "Part of a network of reactions for the thermal atomic layer deposition of Rh on itself. The slab was cut from the crystal at rev-vdW-DF2's lattice (a = 3.811 Å), and is 8.4 Å thick, with its lowest 50% of atoms held. It has (111) terraces three atoms wide, between (100) steps. In rev-vdW-DF2's tests of this slab with Cl, CO and an adatom, a finer k-mesh than the energies' moved an energy of adsorption by up to 0.02 eV (1.3%), a wider cell (where the site was the same) by 0.006 eV (0.4%), and more held layers by 0.03 eV (1.7%), where the percentages are of those energies' mean size. The clean slab has no moment in rev-vdW-DF2, but r²SCAN+rVV10 has a magnetic state that is 2 meV an atom lower, which isn't used.", "method": "Plane-wave PAW DFT in our DFT code. rev-vdW-DF2 made the structures and vibrations, from starts that learned potentials proposed, and r²SCAN+rVV10, optB88-vdW and RPBE are single points on those structures. optB88-vdW is close kin to rev-vdW-DF2, so their agreement shows little, and RPBE has no dispersion, so it binds large fragments too weakly. A star marks what is adsorbed. Each fragment is alone in its cell on a clean face, where a film that grows is crowded and rough. Energies are electronic, with no zero-point energy unless they say so. The slab is Rh72, with its lowest 36 atoms held, in a cell of 1.07 nm² by 25 Å, with a dipole correction. Its k-mesh is 2×2 shifted for structures and 3×3 for energies, which are extrapolated from a Gaussian smearing of 0.2 eV. Each energy had a search for lower electronic states. rev-vdW-DF2's also tested for a magnet, and the other methods have spin only where it found one. Wavenumbers are with the slab held still, so by the reduced mass the stretch of a bond to one of its atoms is too low, by up to about half where that atom is much the lighter. Reactants and products are each at their lowest found, and apart, from runs that aren't among those timed here. Atoms count as bonded within 1.22 times the sum of their covalent radii plus 0.1 Å, and hollows of different stacking aren't told apart.", "search": "The learned potential PET-MAD began 18 scans and 40 guesses with the bonds half made, and refined the lowest, which it also tried at 24 other places. Another learned potential climbed from 32 copies of the lowest tops. DFT tried 4 of the lowest paths, and a lower one may exist. Moves between sites and conformers are taken to be faster than the step. One calculator jumped between all these structures, which is the likely cause of any warning on its trajectory's energy.", "known_errors": ["Against 15 barriers of small molecules on Ru, Rh, Ir and NiAl, derived from measurements (three are those of functionals that match molecular beams, one of them RPBE), the mean absolute error was 0.41 eV (46% of the mean size) in rev-vdW-DF2, 0.50 (55%) in r²SCAN+rVV10, 0.35 (39%) in optB88-vdW and 0.16 (18%) in RPBE. On average rev-vdW-DF2 put the 7 from the gas 0.56 eV (77%) too low, the 5 splittings on the surface 0.29 eV (31%) too low and the 3 recombinations 0.28 eV (22%) too high. In rev-vdW-DF2, 29 differences between them of over 0.2 eV (0.87 on average) were 58% off, and 86% had the right sign. So rev-vdW-DF2 missed our pass mark (0.2 eV and 25%, with differences under 50% off and 85% right in sign). RPBE met it. Trends between faces are barely tested. No measured case had a halogen, a precursor or a large ligand, or was on Mo or a silicide.", "A random 162 steps were searched again on PET-MAD alone, about three times as hard and from another seed. In rev-vdW-DF2 its top was over 0.1 eV lower (about 14% of a typical barrier) in 24, and that much higher in 11. Only 10 of the lower ones were converged saddles that lead to the products, and those were at most 0.5 eV lower.", "As a test of the program alone, VASP made r²SCAN+rVV10 single points on the same structures for 1099 steps of smaller fragments without spin. Its barriers differed from our DFT code's by a mean 0.004 eV (0.6% of their mean size), and by at most 0.03."], "outcome": "The top is a saddle that was converged on DFT's forces, with a negative curvature along its mode. DFT relaxations from its two sides gave the structures before and after it. Those could stop at 0.05 eV/Å, so either may be a shelf and no true minimum.", "top_above_the_reactants_eV": {"rev-vdW-DF2": 0.74, "r²SCAN+rVV10": 0.78, "optB88-vdW": 0.7, "RPBE": 0.65, "range": "0.13 eV, 18% of their mean size (0.08 eV without RPBE)"}, "reaction_energy_eV": {"rev-vdW-DF2": -0.99, "r²SCAN+rVV10": -0.97, "optB88-vdW": -1.05, "RPBE": -1.37, "range": "0.40 eV, 37% of their mean size (0.08 eV without RPBE)", "signs": "agree"}, "rates": {"about": "By transition-state theory, at kT/h over the highest in free energy of the top and the two sides, with no tunnelling, diffusion or count of equivalent paths. Where two fragments meet, a constant is per site, and is to be multiplied by both coverages. The adsorbate's atoms vibrate harmonically on a rigid slab, with imaginary modes and those under 50 cm⁻¹ raised to that, which understates the entropy of what is loosely bound.", "°C": [200, 300, 400], "forward": {"rev-vdW-DF2_zero_point_change_to_the_top_eV": -0.06, "rev-vdW-DF2_prefactor_over_the_top_at_300_°C_per_s": "3.1e+13", "log10_rate_constant_per_s": {"rev-vdW-DF2": [6.2, 7.5, 8.5], "r²SCAN+rVV10": [5.8, 7.2, 8.2], "optB88-vdW": [6.6, 7.9, 8.8], "RPBE": [7.1, 8.3, 9.2], "range": [1.3, 1.1, 1.0], "range_without_RPBE": [0.8, 0.7, 0.6]}}, "backward": {"rev-vdW-DF2_zero_point_change_to_the_top_eV": -0.03, "rev-vdW-DF2_prefactor_over_the_top_at_300_°C_per_s": "4.0e+12", "log10_rate_constant_per_s": {"rev-vdW-DF2": [-5.6, -2.4, -0.2], "r²SCAN+rVV10": [-5.7, -2.5, -0.2], "optB88-vdW": [-5.8, -2.6, -0.3], "RPBE": [-8.6, -4.9, -2.3], "range": [3.0, 2.5, 2.1], "range_without_RPBE": [0.2, 0.2, 0.1]}}}, "in_rev-vdW-DF2": {"apart": {"CFCO*": "O to 1 Rh; C to 3 Rh; C to 2 Rh", "CF*": "C to 3 Rh", "CO*": "C to 2 Rh"}, "along_the_path": {"before": {"eV_against_the_top_on_the_structures_mesh": -0.37, "parting_C2–C3_Å": 1.5, "bonded": "C to 2 Rh (×2)"}, "top": {"eV_against_the_top_on_the_structures_mesh": 0.0, "parting_C2–C3_Å": 1.92, "bonded": "C to 2 Rh (×2)"}, "after": {"eV_against_the_top_on_the_structures_mesh": -1.54, "parting_C2–C3_Å": 4.05, "bonded": "C to 2 Rh; C to 4 Rh"}}, "at_the_top": {"bonds_to_the_slab_Å": {"C2–Rh(s)": [2.05, 2.1], "C3–Rh(s)": [1.95, 1.99]}, "own_bonds_Å": {"O1–C2": 1.2, "C2–C3": 1.92, "C3–F4": 1.33}, "bader_charge_e": -0.51, "bader_charges_e": {"O1": -1.06, "C2": 0.78, "C3": 0.4, "F4": -0.62}, "work_function_eV": {"clean": 5.15, "with_it": 5.46}, "d_band_centre_of_the_bonded_atoms_when_clean_eV": -1.73, "largest_move_of_a_slab_atom_Å": 0.15, "wavenumbers_cm-1": "573i 84 136 156 223 272 305 343 494 550 1076 1670", "structure_Å": "O1 0.00 0.00 1.72; C2 -0.66 -0.17 0.73; C3 -2.22 0.93 0.63; F4 -2.21 1.64 1.75; Rh(s) -0.16 -0.07 -1.31; Rh(s) -1.61 -1.84 0.01; Rh(s) -2.25 1.64 -1.23; Rh(s) -3.73 -0.15 0.01"}}, "run_times": ["a search for a fragment's poses with the learned potential PET-MAD (76 atoms): 817 s on 16 vCPUs (Intel Xeon).", "a search for a step's saddles with the learned potential PET-MAD (76 atoms): 437 s on 16 vCPUs (AMD EPYC).", "rev-vdW-DF2 search for a saddle and its ends in our DFT code, with the learned potential PET-MAD choosing the steps, 2 runs (76 atoms): 1,754 to 2,368 s each on 16 vCPUs (Intel Xeon).", "rev-vdW-DF2 relaxation of a slab in our DFT code (72 atoms): 34 s on 16 vCPUs (AMD EPYC).", "rev-vdW-DF2 single point on a slab in our DFT code, with a search for lower electronic states, 3 runs (72 to 76 atoms): 25 to 783 s each on 16 vCPUs (AMD EPYC, Intel Xeon).", "r²SCAN+rVV10 single point on a slab in our DFT code, with a search for lower electronic states, 2 runs (72 to 76 atoms): 122 to 235 s each on 16 vCPUs (AMD EPYC).", "optB88-vdW single point on a slab in our DFT code, with a search for lower electronic states, 2 runs (72 to 76 atoms): 38 to 56 s each on 16 vCPUs (AMD EPYC).", "RPBE single point on a slab in our DFT code, with a search for lower electronic states, 2 runs (72 to 76 atoms): 29 to 38 s each on 16 vCPUs (AMD EPYC).", "searches for saddles and their ends with a learned potential, and not DFT (76 atoms): 25 s on one shared H100.", "rev-vdW-DF2 force constants of an adsorbate by finite differences in our DFT code (76 atoms): 459 s on 16 vCPUs (AMD EPYC)."]}